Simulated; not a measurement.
{"formula": "Mn2Pd4GaSb", "space_group": "R-3m", "property": "magnetic moments under pressure", "method": {"name": "r²SCAN, from cells of slightly less and more volume with the shape and atoms relaxed, at 0 K", "program": "dft", "known_error": "In our tests of r²SCAN on three strongly magnetic metals, the net moment's fall with pressure was within 12% of the measured one in two of them, but three times too small in YFe₂, and in 29 crystals whose d ln m/d ln V was 1 or more, another meta-GGA found no magnetic order in half, and typically differed by a factor of two in the rest."}, "notes": ["The values leave out spin–orbit coupling.", "The remaining notes are on the crystal's structure and ground state.", "r²SCAN can give a metal moments that are too large, or that the real one lacks, and can choose the wrong order."], "structure": {"cell": {"a": 4.445, "c": 21.975}, "sites": [["Mn", "6c", 0, 0, 0.2513], ["Pd", "6c", 0, 0, 0.1178], ["Pd", "6c", 0, 0, 0.371], ["Ga", "3a", 0, 0, 0], ["Sb", "3b", 0, 0, 0.5]], "relaxed_in": "r²SCAN", "starting_structure": "a calculated one, made by putting other elements into a structure from the Materials Project or the Crystallography Open Database and relaxing it with the learned potential PET-OMat"}, "values": {"log_moment_slope_with_log_volume": 0.3, "hydrostatic_bulk_modulus_GPa": 135}, "ground_state": {"method": "r²SCAN", "program": "dft", "energy_above_hull_meV_per_atom": 44, "magnetic_order": "ferromagnetic"}, "notes_on_the_results": {"notes": ["With 2% less and more volume (steps of 0.02 in ln V), and the shape and atoms relaxed, in the same magnetic order, the pressure changes by +2.86 and −2.56 GPa, which is a bulk modulus of 135 GPa. Each 1% of volume changes a by 0.31% and c by 0.37%.", "The integral of the spin density's size, which is 1.18 μB per atom, changes by −0.62% when squeezed and by +0.59% when stretched, so d ln m/d ln V is 0.30. The net moment changes by −0.061 and +0.056 μB per formula unit."]}, "run_times": {"this_property": ["r²SCAN relaxation in a fixed cell, 7 runs (8 atoms, 864 k-points, spin-polarised): from 9 s (1 step) to 40 s (3 steps) on 16 vCPUs, summing to 2.4 min."]}}